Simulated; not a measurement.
{"formula": "RbCdF3", "space_group": "Pm-3m", "property": "spin–orbit splittings at the band edges", "method": {"name": "r²SCAN with spin–orbit coupling", "program": "dft", "known_error": "In our tests on 11 semiconductors with no atom heavier than tellurium, r²SCAN's split-off energies were typically 5% under the measured ones (in Carrier and Wei, arXiv:cond-mat/0403409), while its gaps are usually too narrow, and its spin splittings have had only one test against measurement (Sakano et al., arXiv:1205.3005)."}, "notes": ["The bands, and so the gap, were made self-consistent with spin–orbit coupling, with no atom moved.", "The crystal has an inversion, which with time reversal keeps every level twofold, so no band's spins are split.", "Coordinates of k are in the reciprocal axes of the conventional cell.", "The remaining notes are on the crystal's structure and ground state.", "The gap of a halide in r²SCAN is typically 25 to 35% too narrow, by our tests."], "values": {"r²SCAN_gap_without_the_coupling_eV": 3.96, "r²SCAN_gap_with_the_coupling_eV": 3.95, "valence_top_at": "near k = (0.5, 0.5, 0.42)", "conduction_bottom_at": "Γ", "valence_spin_splitting_meV": 0, "valence_spin_splitting_coefficient_α_eV_Å": 0, "conduction_spin_splitting_meV": 0, "conduction_spin_splitting_coefficient_α_eV_Å": 0}, "structure": {"cell": {"a": 4.415}, "sites": [["Rb", "1a", 0, 0, 0], ["Cd", "1b", 0.5, 0.5, 0.5], ["F", "3c", 0, 0.5, 0.5]], "relaxed_in": "r²SCAN", "starting_structure": "a calculated one from the Materials Project"}, "ground_state": {"method": "r²SCAN", "program": "dft", "energy_above_hull_meV_per_atom": 0, "magnetic_order": "none"}, "notes_on_the_results": {"notes": ["Without the coupling, neither edge is a threefold level that lies clear of the other bands, so no split-off energy is given."]}, "run_times": {"this_property": ["r²SCAN+SOC single point with band energies (5 atoms, 5×5×5 k-mesh, with a search for the band edges over many further k-points): 4 s on 16 vCPUs (AMD EPYC)."]}}